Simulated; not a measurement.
{"formula": "Mg2GeO4", "space_group": "Fd-3m", "property": "surface energy and band edges", "of": {"face": "(1 1 0)", "termination": "half a plane of MgO2, with MgGeO2 at 1.46 Å beneath it as cut"}, "method": {"name": "r²SCAN on a slab, with HSE06 for the band edges that are marked so", "program": "dft", "known_error": "In our tests on ten faces, ionisation energies were on average 0.4 eV off in HSE06 and 0.8 in r²SCAN, and up to 1.1 and 1.7 too low (MgO), and seven faces' affinities 0.3 and 0.4 eV off on average, and up to 0.9 and 1.2; the surface energy is untested."}, "notes": ["The band edges are the crystal's own, and leave out the face's states in the gap.", "The cut leaves half of one plane on each side, and a face that ends in a whole plane can have very different values.", "The cut breaks 16.6 Mg–O (2.06 Å) and 4.2 Ge–O (1.78 Å) bonds per nm², for the two new faces together.", "The slab is bare and stoichiometric. A learned potential (PET-OMat) chose its cut and starting positions, from which r²SCAN relaxed it, with its middle held. A reconstruction may have been missed.", "The remaining notes are on the crystal's structure and ground state.", "The measured crystal that matches it was made under high pressure, and may be only metastable at normal pressure.", "The gap in r²SCAN is typically 20 to 30% too narrow, by our tests."], "caution": "Some of these results are doubtful; see the notes after them.", "structure": {"origin_choice": 2, "cell": {"a": 8.248}, "sites": [["Mg", "16c", 0, 0, 0], ["Ge", "8b", 0.375, 0.375, 0.375], ["O", "32e", 0.2502, 0.2502, 0.2502]], "relaxed_in": "r²SCAN", "starting_structure": "a measured one from the Crystallography Open Database", "slab": {"atoms": 84, "thickness_A": 17.5, "surface_cell": {"a": 5.83, "b": 8.25, "gamma": 90.0}}}, "values": {"surface_energy_J_per_m2": 2.15, "ionisation_energy_eV": 7.9, "electron_affinity_eV": 3.78, "ionisation_energy_hse06_eV": 8.74, "electron_affinity_hse06_eV": 3.52, "gap_at_face_eV": 2.21, "filled_surface_states_above_valence_top_eV": 1.6, "empty_surface_states_below_conduction_bottom_eV": 0.31, "tensile_surface_stress_averaged_over_directions_N_per_m": -1.5, "outer_atoms_move_out_from_slab_middle_A": {"O": -0.06, "Mg": 0.0}}, "ground_state": {"method": "r²SCAN", "program": "dft", "energy_above_hull_meV_per_atom": 0, "magnetic_order": "none"}, "notes_on_the_results": {"notes": ["Those states suggest that broken Ge–O bonds are left dangling, and a face that rebonds can have a far lower energy and other band edges.", "The remaining notes are on the crystal's structure and ground state.", "Learned potentials relaxed some other structures of this formula and put them higher, and DFT didn't calculate them, so one may still be lower."]}, "run_times": {"this_property": ["The learned potential PET-OMat, first guess at the structure, which DFT may not use (14 atoms): 8 s on 4 vCPUs (AMD EPYC).", "The learned potential PET-OMat, screening and relaxations of candidate slabs, 4 runs (at most 128 atoms): from 77 s (1 face) to 5.3 min (8 faces) on 16 vCPUs (AMD EPYC), summing to 11 min.", "r²SCAN relaxation in a fixed cell, 6 runs (cell with vacuum): from 47 s (42 atoms, 9 k-points, 5 steps) to 9.4 min (140 atoms, 6 k-points, 7 steps) on 16 vCPUs, summing to 21 min.", "r²SCAN single point, 9 runs (cell with vacuum): from 21 s (56 atoms, 12 k-points) to 14 min (112 atoms, 60 k-points) on 16 vCPUs, summing to 29 min.", "r²SCAN single point, 7 runs: from 7 s (14 atoms, 96 k-points) to 1.9 min (14 atoms, 1,620 k-points) on 4 vCPUs (AMD EPYC), summing to 4.0 min.", "r²SCAN single point with band energies, 3 runs (cell with vacuum): from 3.0 min (84 atoms, 12 k-points, bands at 22 k-points) to 8.5 min (140 atoms, 8 k-points, bands at 18 k-points) on 16 vCPUs, summing to 17 min.", "r²SCAN single point with band energies (14 atoms, 4×4×4 k-mesh, bands at 1 k-point): 4 s on 4 vCPUs (AMD EPYC).", "HSE06 single point, 4 runs: from 6 s (14 atoms, 4×4×4 k-mesh) to 62 min (84 atoms, 6 k-points, cell with vacuum) on 16 vCPUs (AMD EPYC), summing to 72 min.", "Together these used 40 vCPU-hours.", "These runs were for 4 cuts of its faces together."]}}